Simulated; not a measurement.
{"formula": "Ca8CuIn2", "space_group": "C2/m", "property": "orbital make-up of the electronic states", "method": {"name": "r²SCAN, with Löwdin's projections of the states", "program": "our DFT code", "known_error": "In our tests on 61 crystals, our DFT code and VASP agreed within 0.05 eV on a centre and 1 point on a share nine times in ten, but another choice of orbitals often changes a share by 10 to 60% of itself, and typically moves a centre by 0.1 eV, or by 0.3 for an early metal's d and 0.7 for a metal's p."}, "notes": ["Our DFT code projects the states on free atoms' orbitals, made orthogonal by Löwdin's method, and our own script averages over energy, so counts and shares are approximate.", "A shell's centre is the mean energy of the middle 80% of its filled states, over all its element's atoms, and its marks are the means around their 10% and 90% points. Its count includes its share of the bonds, so a formally empty shell has one too.", "Energies are from the Fermi level, and states are counted down to −12 eV, or −17 for In 5s and In 5p. A shell may have gaps between its marks, so its centre is a mean and needn't be a level. Weight in a distant band can pull a mark far out, and the centre too.", "Densities of states are of both spins, and are converged to about 5%, except beside narrow peaks and in dips. Those at the Fermi level are averaged over about 0.1 eV, so beside a steep edge they take in its tail.", "The rest of the states lies in shells that aren't named, such as most elements' outer s, or in no orbital, as between the atoms. Most metals' empty p shells aren't projected on, so their neighbours' counts and shares take in part of that weight.", "The empty d shell of Ca is projected on for the shares, and not for the counts.", "The d shell of Ca is wide enough to take in part of the neighbours' states, so its weight at the Fermi level can be too high.", "These states are calculated without spin–orbit coupling, which would split In 5p."], "structure": {"cell": {"a": 18.853, "b": 5.433, "c": 7.342, "beta": 109}, "sites": [["Ca", "4i", 0.0964, 0, 0.4326], ["Ca", "4i", 0.1558, 0, 0.9536], ["Ca", "4i", 0.2943, 0, 0.7069], ["Ca", "4i", 0.4773, 0, 0.2126], ["Cu", "2a", 0, 0, 0], ["In", "4i", 0.3199, 0, 0.2956]], "relaxed_in": "r²SCAN", "starting_structure": "a calculated one from the Alexandria database"}, "values": {"filled_shells": {"Cu 3d": {"electrons_per_atom": 9.9, "centre_eV": -2.66, "lower_mark_eV": -2.7, "upper_mark_eV": -2.6}, "In 5s": {"electrons_per_atom": 1.7, "centre_eV": -5.17, "lower_mark_eV": -5.8, "upper_mark_eV": -2.4}, "In 5p": {"electrons_per_atom": 3.9, "centre_eV": -1.1, "lower_mark_eV": -2.3, "upper_mark_eV": -0.2}}, "states_at_the_fermi_level_per_eV_per_atom": 0.7, "mean_states_per_eV_per_atom_in_ranges_from_the_fermi_level": {"−1.5 to 0 eV": 0.67, "−0.3 to 0 eV": 0.9, "0 to 0.3 eV": 0.51, "0 to 1.5 eV": 0.77}, "shares_at_the_fermi_level_percent": {"Ca 3d": 56, "In 5p": 19, "Cu 3d": 1, "the rest": 24}, "states_at_the_fermi_level_per_eV_per_atom_of_its_element": {"Ca 3d": 0.54, "Cu 3d": 0.039, "In 5s": 0.012, "In 5p": 0.73}}, "ground_state": {"method": "r²SCAN", "program": "our DFT code", "energy_above_hull_meV_per_atom": 46, "magnetic_order": "none"}, "notes_on_the_results": {"notes": ["Within 1.5 eV of the Fermi level the density of states, per eV and atom and averaged over about 0.1 eV, is highest (1.48) at the upper end of that range. Within 1.5 eV of the Fermi level it is lowest (0.36) at the lower end of that range."]}, "run_times": {"this_property": ["Our DFT code, r²SCAN single point with density of states, 2 runs (11 atoms, 245 k-points, 1,690-point k-mesh for the density of states): 66 to 87 s each on 16 vCPUs (AMD EPYC).", "Of these, the runs added for the analysis of the shells (methods run: r²SCAN) used 18 vCPU-minutes.", "Of these, the runs added for the analysis of the Fermi level (methods run: r²SCAN) used 23 vCPU-minutes.", "A calculation may also rest on runs that weren't added for it."]}}